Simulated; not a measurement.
{"formula": "RbSnBrF2", "space_group": "P2_1/m", "property": "spin–orbit splittings at the band edges", "method": {"name": "r²SCAN with spin–orbit coupling", "program": "dft", "known_error": "In our tests on 11 semiconductors with no atom heavier than tellurium, r²SCAN's split-off energies were typically 5% under the measured ones (in Carrier and Wei, arXiv:cond-mat/0403409), while its gaps are usually too narrow, and its spin splittings have had only one test against measurement (Sakano et al., arXiv:1205.3005)."}, "notes": ["The bands, and so the gap, were made self-consistent with spin–orbit coupling, with no atom moved.", "The crystal has an inversion, which with time reversal keeps every level twofold, so no band's spins are split.", "Coordinates of k are in the reciprocal axes of the conventional cell.", "The remaining notes are on the crystal's structure and ground state.", "The gap of a halide in r²SCAN+rVV10 is typically 25 to 35% too narrow, by our tests."], "structure": {"cell": {"a": 5.849, "b": 6.294, "c": 7.57, "beta": 110.88}, "sites": [["Rb", "2e", 0.1605, 0.25, 0.3675], ["Sn", "2e", 0.3179, 0.25, 0.909], ["Br", "2e", 0.7914, 0.25, 0.8394], ["F", "4f", 0.2303, 0.0278, 0.7028]], "relaxed_in": "r²SCAN+rVV10", "starting_structure": "a calculated one, made by putting other elements into a structure from the Materials Project or the Crystallography Open Database and relaxing it with the learned potential PET-OMat"}, "values": {"r²SCAN_gap_without_the_coupling_eV": 3.49, "r²SCAN_gap_with_the_coupling_eV": 3.42, "valence_top_at": "near k = (0.5, 0.42, 0)", "conduction_bottom_at": "near k = (0.5, 0.17, −0.5)", "valence_spin_splitting_meV": 0, "valence_spin_splitting_coefficient_α_eV_Å": 0, "conduction_spin_splitting_meV": 0, "conduction_spin_splitting_coefficient_α_eV_Å": 0}, "ground_state": {"method": "r²SCAN+rVV10", "program": "dft", "energy_above_hull_meV_per_atom": 47, "magnetic_order": "none"}, "notes_on_the_results": {"notes": ["Without the coupling, neither edge is a threefold level that lies clear of the other bands, so no split-off energy is given."]}, "run_times": {"this_property": ["r²SCAN single point, 2 runs (10 atoms): 15 s (36 k-points) and 35 s (150 k-points) on 4 vCPUs (Intel Xeon).", "r²SCAN single point with band energies (10 atoms, 36 k-points, bands at 103 k-points): 17 s on 16 vCPUs (Intel Xeon).", "r²SCAN single point with band energies, 2 runs (10 atoms, 36 k-points): 21 s (bands at 45 k-points) and 27 s (bands at 61 k-points) on 4 vCPUs (Intel Xeon).", "r²SCAN+SOC single point with band energies (10 atoms, 36 k-points, with a search for the band edges over many further k-points): 18 s on 16 vCPUs (Intel Xeon).", "Together these used 16 vCPU-minutes."]}}